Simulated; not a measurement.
{"formula": "Be2InO2(PO4)", "space_group": "C2/c", "property": "relaxed structure and formation energy", "method": {"name": "r²SCAN", "program": "dft", "known_error": "On oxides and halides in our tests, it missed measured formation enthalpies by 0.07 eV per atom and volumes by 1% on average. Its competing phases and elements may have used any of our builds. Put on one zero, their energies agreed within 0.13 meV per atom in nine of ten, but about one magnetic run in fifty ended in another state."}, "notes": ["A learned potential took the relaxation's first steps, and DFT finished it. No distortion of lower symmetry was looked for, except any that an order of spins or orbitals brings, so the crystal may be unstable against one.", "The hull is built from a list of measured and predicted phases of these elements, in the same method. Most of those were relaxed by a learned potential and then loosely by DFT, which in a few left the potential's cell as it was.", "A label such as O1 counts that element's sites, in the structure's order.", "Our list of phases has no other structure of this formula, so none was compared.", "The gap in r²SCAN is typically 20 to 30% too narrow, by our tests."], "values": {"formation_energy_eV_per_atom": -2.462, "energy_above_hull_meV_per_atom": 81, "cohesive_energy_eV_per_atom": 5.51, "band_gap_eV": 4.07, "gap_is_direct": false, "least_direct_gap_eV": 4.08, "density_g_per_cm3": 3.86, "volume_Å3_per_atom": 11.16, "magnetic_order": "none", "dimensions_of_bonding": 3, "is_polar": false, "nearest_neighbours_Å": {"P–O": 1.51, "Be–O": 1.57, "In–O": 2.14}, "neighbours": {"Be": "4 O at 1.57 to 1.80 Å [BeO₄ tetrahedron, uneven bonds, angles 98 to 119°]", "In": "6 O (4 at 2.14 and 2 at 2.27 Å)", "P": "4 O (2 at 1.51 and 2 at 1.57 Å)", "O1": "1 P at 1.51 Å and 1 Be at 1.57 Å", "O2": "1 P at 1.57 Å, 1 Be at 1.80 Å and 1 In at 2.14 Å", "O3": "2 Be at 1.60 and 1.64 Å (133° apart) and 2 In at 2.14 and 2.27 Å"}, "shortest_distances_of_other_pairs_Å": {"Be–In": 2.76, "Be–Be": 2.98, "In–In": 3.33}, "lowest_mixture_of_other_formulas": [{"formula": "InPO4", "space_group": "Cmcm", "share_of_atoms": 0.6, "formation_energy_eV_per_atom": -2.253, "structure_is_from": "the Materials Project"}, {"formula": "BeO", "space_group": "P6_3mc", "share_of_atoms": 0.4, "formation_energy_eV_per_atom": -2.978, "structure_is_from": "the Materials Project"}], "energy_above_that_mixture_meV_per_atom": 81}, "structure": {"cell": {"a": 9.49, "b": 10.426, "c": 4.966, "beta": 114.64}, "sites": [["Be", "8f", 0.2259, 0.0786, 0.3629], ["In", "4e", 0, 0.8934, 0.25], ["P", "4e", 0, 0.299, 0.25], ["O", "8f", 0.1015, 0.3738, 0.522], ["O", "8f", 0.1064, 0.2099, 0.1581], ["O", "8f", 0.1635, 0.0289, 0.5988]], "relaxed_in": "r²SCAN", "before_relaxation": {"source": "a calculated one from the Alexandria database", "space_group": "C2/c", "cell": {"a": 9.61, "b": 10.626, "c": 5.022, "beta": 114.94}, "sites": [["Be", "8f", 0.2263, 0.0791, 0.3643], ["In", "4e", 0, 0.8957, 0.25], ["P", "4e", 0, 0.297, 0.25], ["O", "8f", 0.1031, 0.3714, 0.5197], ["O", "8f", 0.1049, 0.2085, 0.1567], ["O", "8f", 0.1652, 0.027, 0.5993]]}}, "notes_on_the_results": {"notes": ["Through its 4 O, Be shares edges with 2 In, and corners with 2 Be (Be–O–Be 133°), 1 In and 2 P. Through its 6 O, In shares edges with 4 Be and 2 In, and corners with 2 Be and 2 P. Through its 4 O, P shares corners with 4 Be and 2 In.", "The formation energy is relative to hcp Be, tetragonal In, black P (measured enthalpies usually start from red P or else from white P, which lies higher) and O₂ molecules.", "No moments survive from a start with parallel spins.", "The band gap is indirect, from the zone-boundary point k = (0.5, 0.5, 0) to Γ. The least direct gap lies at Γ. Here k is in the reciprocal axes of the conventional cell."]}, "run_times": {"relaxation_and_ground_state": ["The learned potential PET-MAD, first guess at the structure, which DFT may not use (20 atoms): 12 s on 4 vCPUs (AMD EPYC).", "r²SCAN single point (20 atoms, 45 k-points, spin-polarised): 22 s on 4 vCPUs (Intel Xeon).", "r²SCAN single point (20 atoms, 192 k-points): 10 s on 16 vCPUs (Intel Xeon).", "r²SCAN relaxation (20 atoms, 45 k-points, 6 steps): 9 s on 16 vCPUs (Intel Xeon).", "r²SCAN single point with band energies, 2 runs (20 atoms, 45 k-points): 12 s (bands at 41 k-points) and 13 s (bands at 109 k-points) on 16 vCPUs (Intel Xeon).", "Together these used 14 vCPU-minutes."]}}